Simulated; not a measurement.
{"film": "amorphous In–Ga–Zn oxide (In:Ga:Zn = 2:1:3)", "defect": "one H in an oxygen vacancy", "method": "Plane-wave PAW DFT in VASP 6.6.1, with the potentials In_d, Ga_d_GW, Zn, O and H, at 450 eV, in a periodic amorphous cell of about 72 metal atoms, made self-consistent at the one k-point (¼, ¼, ¼). Each run begins with a rough one in PBEsol, which in a charged cell gives a BRMIX warning, as it starts from neutral atoms. Every run is a single point at a structure that r²SCAN relaxed in our DFT code, in a cell that a learned potential had quenched. A defect's structure is a minimum from a search about one site. It needn't be the lowest there, nor its charge the stable one. The cell has one defect for about 100 O, and a uniform background cancels any charge. Its O are matched to the perfect film's by the least movement, which also names any vacant site, and a distance from the defect is from the nearest of that site and its H. r²SCAN and LAK are meta-GGAs, and HSE06 is a screened hybrid. A quadrupole coupling, as NMR sees it, is C_Q = eQV_zz/h, where V_zz is the largest principal value in size of the electric field gradient at the nucleus, with the atoms at rest and no spin. η is that tensor's asymmetry, from 0 to 1, and near 1 the sign of C_Q means little. Q is 2.85783 for ²H, −25.58 for ¹⁷O, 772 for ¹¹⁵In, 107 for ⁷¹Ga and 122 for ⁶⁷Zn, in mb (Pyykkö, Mol. Phys. 116, 1328, 2018), the last good to 8%. The cores are frozen, so their polarisation is left out. The atoms described are any H, any hydroxyl's O, the nearest metal to any H on metal and, where electrons are trapped, the nearby metal or pair of metals whose spheres gain most s electrons in r²SCAN. Beside an H, those must also match the metals that hold the electrons in our DFT code. If that leaves no O or no metal, the most changed one is added, which is that within 4 Å whose 1s level the defect moves most, up or down. In, Ga and Zn count as bonded to O within 2.65, 2.35 and 2.5 Å, and to H within 2.45, 2.2 and 2.25, and H to O within 1.3.", "film's_making": "The film is modelled by 7 cubic, periodic and stoichiometric cells of 162 atoms, with no surface and no hydrogen of their own. A learned potential cooled each from a melt, at 10 K/ps from 1,900 to 700 K, at no pressure. 3 more of this film's cells were dropped for beginning to crystallise. r²SCAN relaxed the cells to zero pressure, though a cube keeps a shear stress of about 1 GPa, and aged them: it put a vacancy (neutral, and +2) or a proton at each O, or a hydride beside each metal atom, relaxed, undid that and relaxed again, and kept any form that was over 0.04 eV lower with no O–O or metal–metal bond. A wider search can still find lower ones. A sputtered or ALD film isn't made so, and its structure may differ.", "known_errors": "Against PySCF's r²SCAN with all electrons in 11 small molecules, the gradients at In, Ga and Zn were on average 10 to 12% too small with the usual potentials, and 2 to 4% with semicore ones, which free the next s and p shells. With either they were about 4% too small at O, and 3% too large at H. In four cells of amorphous InGaZnO₄, semicore potentials raised In's by 10%, Ga's by 9% and Zn's by 4%. No value here is corrected for that. In five defects' cells with the usual potentials, a cutoff of 600 eV or four k-points moved an element's in r²SCAN by under 1% on average. No larger cell was tried, and no second code has repeated a film.", "lab_check": "Against seven measured couplings of Zn, Ga and O in crystalline oxides and hydroxides, r²SCAN's median miss was 20%, which misses our bar of 15%, LAK's 20% and HSE06's 18%. r²SCAN's were 20 to 26% too small at three Ga, 43% at the one Zn, and up to 17% too large at three O. With semicore potentials, which we tried afterwards, its median miss was 18%. We found none at In or H, or in a film.", "series": "Quadrupole couplings: single H atoms in oxygen vacancies in amorphous In–Ga–Zn oxide (In:Ga:Zn = 2:1:3)", "cell": {"name": "cell 7, site 80", "atoms_with_no_defect": "In24 Ga12 Zn36 O90", "side_Å": 12.76, "film's_density_g/cm³": 6.06}, "charge": "+1", "hydrogen_is": "H on metal", "metals_about_the_vacant_site_in_the_perfect_film": "GaZn2", "atoms_within_4_Å_of_the_defect_or_described_below,_by_their_numbers_in_this_cell,_xyz_in_Å": "the vacant site: 0.36 0.08 0.12; H 161: 0.00 0.00 0.00; Ga 33: -0.26 -1.28 -0.86; Zn 50: -0.03 1.07 1.67; Zn 65: 2.08 1.14 -0.60; O 133: 0.52 2.36 0.04; O 151: 2.75 -0.59 0.21; O 142: 0.57 -0.63 2.73; O 123: -1.96 -1.36 -1.59; O 156: -0.15 -2.86 0.12; Zn 64: 2.12 -1.44 1.92; O 146: 1.11 -1.91 -2.01; O 74: -1.05 1.60 -2.32; O 73: -1.72 1.92 1.99; Ga 34: -0.78 2.95 -1.13; O 121: 1.47 2.05 2.56; O 78: 2.08 0.98 -2.61; Zn 69: -3.27 -0.09 -1.04; In 16: 2.59 -2.61 -0.76; O 83: 3.32 2.38 0.34; Ga 35: -3.07 -1.84 1.77", "nuclei": [{"nucleus": "²H of atom 161", "is": "an H on metal", "neighbours_(and_how_many_O_each_metal_has)": "Ga at 1.57 Å (3 O), Zn at 1.99 Å (4 O); nearest O at 2.41 and 2.82 Å", "C_Q_MHz": {"r²SCAN": 0.087, "LAK": 0.09, "HSE06": 0.088}, "η": {"r²SCAN": 0.09, "LAK": 0.09, "HSE06": 0.1}}, {"nucleus": "¹⁷O of atom 133", "is": "the most changed O within 4 Å", "neighbours_(and_how_many_O_each_metal_has)": "Ga at 1.85 Å (4 O), Zn at 2.08 Å (4 O), Zn at 2.15 Å (4 O), In at 2.17 Å (6 O)", "from_the_defect_Å": 2.29, "in_the_perfect_film": "Ga at 1.81 Å (4 O), Zn at 2.03 Å (4 O), In at 2.07 Å (5 O)", "moved_from_there_Å": 0.45, "in_the_perfect_film_in_r²SCAN": {"C_Q_MHz": -3.93, "η": 0.41}, "C_Q_MHz": {"r²SCAN": 2.97, "LAK": 2.83, "HSE06": 3.13}, "η": {"r²SCAN": 0.94, "LAK": 0.97, "HSE06": 0.88}}, {"nucleus": "⁷¹Ga of atom 33", "is": "the nearest metal to an H on metal", "neighbours": "O at 1.85, 1.86 and 1.90 Å; H at 1.57 Å; nearest metal Zn at 3.03 Å", "from_the_defect_Å": 1.57, "in_the_perfect_film": "O at 1.78, 1.84, 1.85 and 1.92 Å; nearest metal Zn at 3.04 Å", "moved_from_there_Å": 0.07, "in_the_perfect_film_in_r²SCAN": {"C_Q_MHz": 18.6, "η": 0.79}, "C_Q_MHz": {"r²SCAN": 18.0, "LAK": 17.9, "HSE06": 18.6}, "η": {"r²SCAN": 0.84, "LAK": 0.85, "HSE06": 0.81}}], "other_atoms_within_4_Å": {"columns": "the atom (and its neighbours), its distance from the defect in Å, C_Q in MHz in the perfect film in r²SCAN, the same here in r²SCAN, LAK and HSE06, and η here in r²SCAN", "rows": ["Zn 50 (4 O and 1 H, was 4 O) 1.89 -26.9 -17.9 -18.2 -18.6 0.88", "Zn 65 (4 O) 2.14 -17.2 16.7 17.1 16.7 0.15", "O 151 (InZn3) 2.47 -2.07 1.63 1.52 1.66 0.89", "O 142 (InZn3, was Zn4) 2.71 3.46 1.37 1.29 1.32 0.42", "O 123 (GaZn2) 2.87 4.47 3.81 3.59 3.95 0.74", "O 156 (InGaZn) 2.87 4.12 4.07 3.81 4.27 0.30", "Zn 64 (4 O) 2.93 30.5 33.0 33.7 33.4 0.07", "O 146 (In2GaZn) 2.99 3.17 3.54 3.33 3.75 0.88", "O 74 (InGaZn) 3.01 3.34 3.08 2.85 3.18 0.61", "O 73 (InZn2) 3.26 5.56 5.68 5.32 5.87 0.62", "Ga 34 (4 O) 3.26 9.6 9.2 9.4 9.7 0.26", "O 121 (In3Zn) 3.33 3.50 3.38 3.09 3.63 0.73", "O 78 (In2Zn2) 3.36 1.46 1.95 1.91 1.91 0.56", "Zn 69 (3 O) 3.43 51.9 51.1 52.2 51.7 0.09", "In 16 (5 O) 3.60 -201 -222 -222 -232 0.70", "O 83 (In2GaZn, was InGaZn) 3.75 4.24 3.38 3.12 3.56 0.34", "Ga 35 (5 O) 3.99 19.6 17.7 17.7 18.4 0.62"]}, "run_times": ["r²SCAN ground state, with core levels and field gradients, in VASP, 2 runs (162 atoms): 465 to 1,564 s each on 16 vCPUs (Intel Xeon).", "LAK ground state, with core levels and field gradients, in VASP (162 atoms): 563 s on 16 vCPUs (AMD EPYC).", "HSE06 ground state, with core levels and field gradients, in VASP (162 atoms): 3,421 s on 16 vCPUs (AMD EPYC)."]}